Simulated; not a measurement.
{"formula": "BaRu2O6", "space_group": "P-31m", "property": "barrier to an ion's migration", "of": {"ion": "O", "charge": -2, "mechanism": "vacancy", "path": "the easiest"}, "method": {"name": "r²SCAN in a supercell, on paths from nudged elastic bands in the learned potential PET-OMat", "program": "The DFT code, with UPET 0.3.1 and ASE 3.30 for the paths", "known_error": "For doubly charged ions in magnets we have compared only two barriers with measurements, and r²SCAN+U was within the measured range for Co in CoO, and 0.4 eV above it for Ni in NiO, where half of that came from a saddle that ended in a higher electronic state."}, "notes": ["The search ran in the learned potential PET-OMat, in a supercell of 54 atoms that repeats every 9.1 Å, with the crystal's lattice held. The vacancy is made by removing O²⁻, against a uniform background charge.", "The remaining notes are on the crystal's structure and ground state.", "r²SCAN can choose the wrong magnetic order, or give one to a crystal that really has none."], "caution": "The crystal's structure or ground state is in some doubt; see the notes after the results.", "values": {"barrier_eV": null}, "structure": {"cell": {"a": 5.248, "c": 5.636}, "sites": [["Ba", "1a", 0, 0, 0], ["Ru", "2d", "1/3", "2/3", 0.5], ["O", "6k", 0.385, 0, 0.3123]], "relaxed_in": "r²SCAN", "starting_structure": "a calculated one from the Open Quantum Materials Database"}, "ground_state": {"method": "r²SCAN", "program": "dft", "energy_above_hull_meV_per_atom": 0, "magnetic_order": "antiferromagnetic"}, "notes_on_the_results": {"notes": ["No barrier is given, since with the charge of O as a simple ion, the saddle's supercell has no gap left, so either that isn't its charge or the supercell is too small.", "Energies are counted from the vacancy's lowest form, and the potential's values, with the same correction for the cell's size, are in brackets. Those values and all of the potential's other figures below come from structures that the potential relaxed and DFT didn't. The hop calculated in r²SCAN is one of 2.93 Å along ⟨101⟩, with its saddle at 0.98 eV (0.75).", "The potential's own energies, on structures that it relaxed and DFT didn't, give 0.75 eV. Taken as they stand, DFT's give a path in the ab plane at 0.98 eV, which includes +0.06 eV for the cell's size, from structures that the potential relaxed and DFT didn't. That figure fails a check, so it may be far off, and doesn't count as a value. The path also needs 1 other kind of hop, with a lower saddle, which only the potential calculated.", "In the supercell the potential has 0.69 eV for the saddle that limits its own easiest path, and on the same structures, with no atom moved, a second potential, MACE-MPA-0, has 0.79 eV.", "The remaining notes are on the crystal's structure and ground state.", "Without a U, the gap in r²SCAN of a compound with moments on an open d shell can be several times too narrow.", "The ground state leaves out spin–orbit coupling, which is strong on Ru, and can change or remove the moments, and with them the order and any gap."]}, "run_times": {"this_property": ["The learned potential PET-OMat, relaxations and nudged elastic bands for a vacancy's hops, then single points of the smaller cell in MACE-MPA-0 (53 atoms, at least 7 paths, minima and saddles relaxed again with 323 atoms): 24 min on 16 vCPUs (AMD EPYC).", "The learned potential PET-OMat, finite-difference Hessian to precondition DFT's steps, 2 runs (53 atoms): 40 s each on 4 vCPUs (AMD EPYC).", "r²SCAN single point, 11 runs (53 atoms, 9 k-points, spin-polarised, charged cell): 20 to 35 s each on 16 vCPUs (AMD EPYC), summing to 4.9 min.", "Together these used 7.8 vCPU-hours."]}}